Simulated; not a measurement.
{"fragment": "AlH2(N(CH3)3)", "formula": "AlC3H11N", "face": "W(110)", "about": "Part of a network of reactions for the thermal atomic layer deposition of W on itself. The slab was cut from the crystal at rev-vdW-DF2's lattice (a = 3.172 Å), and is 6.7 Å thick, with its lowest 50% of atoms held. In rev-vdW-DF2's tests of this slab with Cl, CO and an adatom, a finer k-mesh than the energies' moved an energy of adsorption by up to 0.04 eV (2.1%), a wider cell (where the site was the same) by 0.010 eV (0.5%), and more held layers by 0.02 eV (0.8%), where the percentages are of those energies' mean size.", "method": "Plane-wave PAW DFT. rev-vdW-DF2 made the structures and vibrations, from starts that learned potentials proposed, and r²SCAN+rVV10, optB88-vdW and RPBE are single points on those structures. optB88-vdW is close kin to rev-vdW-DF2, so their agreement shows little, and RPBE has no dispersion, so it binds large fragments too weakly. A star marks what is adsorbed. Each fragment is alone in its cell on a clean face, where a film that grows is crowded and rough. Energies are electronic, with no zero-point energy unless they say so. The slab is W64, with its lowest 32 atoms held, in a cell of 1.14 nm² by 25 Å, with a dipole correction. Its k-mesh is 3×3 for structures and 3×3 for energies, which are extrapolated from a Gaussian smearing of 0.2 eV. Each energy had a search for lower electronic states. rev-vdW-DF2's also tested for a magnet, and the other methods have spin only where it found one. Free molecules and solids were relaxed in rev-vdW-DF2 too, in cells and meshes of their own, and each method has one cutoff for them and the slab. Atoms count as bonded within 1.22 times the sum of their covalent radii plus 0.1 Å, and hollows of different stacking aren't told apart. Wavenumbers are with the slab held still, so by the reduced mass the stretch of a bond to one of its atoms is too low, by up to about half where that atom is much the lighter.", "search": "The learned potential PET-MAD relaxed 112 starts, which were made by docking it at random sites. It then tried 96 changes to the lowest. Another learned potential relaxed 144 more starts. DFT relaxed 5 of the proposed structures.", "known_errors": ["Against 9 binding energies of H, O and small molecules on Ru, Rh and Ir, derived from measurements, the mean absolute error was 0.33 eV (29% of the mean size) in rev-vdW-DF2, 0.49 (43%) in r²SCAN+rVV10, 0.33 (29%) in optB88-vdW and 0.29 (25%) in RPBE. In rev-vdW-DF2, all of them were too strong. RPBE's error is mostly that of NH₃ and two alkanes, which it binds too weakly or not at all. In rev-vdW-DF2, 7 differences between them of over 0.2 eV (0.61 on average) were 25% off, and 100% had the right sign. So rev-vdW-DF2 missed our pass mark (0.2 eV and 25%, with differences under 50% off and 85% right in sign). Trends between faces are barely tested. No measured case had a halogen, a precursor or a large ligand, or was on Mo or a compound.", "In all 26 whole reactions that were checked against tabulated enthalpies (of metal halides, carbonyls and RuO₄), all four methods put the way from the gaseous precursor to the film too far uphill, by a mean 1.6 to 1.9 eV a molecule (47% to 57% of the mean size). Their spread doesn't show this error, and how it's shared among the steps is unknown.", "A random 75 early fragments were searched again, about three times as hard and from another seed. In rev-vdW-DF2 that found a state over 0.1 eV lower (3% of a mean formation energy) in 6 of them, by at most 0.8 eV. The larger ones among them had had about 50 to 65 starts on PET-MAD, where later ones have 112."], "first_starts_that_became_something_else_on_PET-MAD": {"Al(N(CH3)3)* + 2 H*": 14, "AlH(N(CH3)3)* + H*": 13}, "formation_energy_eV": {"reaction": "Al(solid) + 3 CH4(g) + NH3(g) → AlH2(N(CH3)3)* + 2 H2(g)", "rev-vdW-DF2": -0.62, "r²SCAN+rVV10": -0.77, "optB88-vdW": -0.7, "RPBE": 0.92, "range": "1.69 eV, 225% of their mean size (0.15 eV without RPBE)", "signs": "differ, but only by RPBE's"}, "in_rev-vdW-DF2": {"bonded": "Al to 4 W; H to 1 W (×2)", "bonds_to_the_slab_Å": {"Al1–W(s)": [2.59, 2.59, 2.65, 3.26], "H15–W(s)": [1.86], "H16–W(s)": [1.85]}, "own_bonds_Å": {"Al1–N6": 2.0, "C2–N6": 1.49, "N6–C7": 1.49, "N6–C11": 1.49, "Al1–H15": 1.78, "Al1–H16": 1.84}, "bader_charge_e": 0.47, "bader_charges_e": {"Al1": 1.72, "C2": 0.27, "N6": -1.16, "C7": 0.27, "C11": 0.28}, "work_function_eV": {"clean": 5.02, "with_it": 3.09}, "d_band_centre_of_the_bonded_atoms_when_clean_eV": 0.0, "largest_move_of_a_slab_atom_Å": 0.12, "wavenumbers_cm-1": "47 50 55 139 147 168 234 248 272 284 287 401 409 410 412 538 544 799 933 975 977 1037 1083 1084 1130 1224 1226 1226 1393 1393 1424 1432 1432 1433 1442 1451 1457 1463 1479 2928 2930 2935 3012 3014 3017 3037 3038 3046", "poses_and_their_eV_above_it_on_the_structures_mesh": [["Al to 4 W; H to 1 W (×2)", 0.0], ["Al to 3 W; H to 1 W (×2)", 0.03]], "structure_Å": "Al1 0.00 0.00 1.95; C2 0.65 1.44 4.32; H3 0.83 1.49 5.40; H4 1.55 1.74 3.77; H5 -0.18 2.11 4.05; N6 0.29 0.05 3.93; C7 1.41 -0.88 4.26; H8 1.60 -0.86 5.35; H9 1.14 -1.90 3.95; H10 2.31 -0.57 3.72; C11 -0.95 -0.38 4.63; H12 -1.77 0.30 4.36; H13 -1.21 -1.40 4.32; H14 -0.79 -0.35 5.72; H15 -0.72 -1.63 1.89; H16 -1.57 0.97 1.95; W(s) 2.14 -1.53 0.03; W(s) 1.28 1.09 -0.02; W(s) -0.63 -1.62 0.04; W(s) -1.57 1.08 0.11"}, "doubts": ["Some of these results are doubtful; see the notes after them."], "notes_on_the_results": {"doubts": ["In DFT 1 of its 5 starts didn't stay whole, and the lowest of those became AlH(N(CH3)3)* + H*, so this minimum may be a high and short-lived one, whose energy is no guide to how strongly the face binds it."]}, "run_times": ["a search for a fragment's poses with the learned potential PET-MAD (80 atoms): 497 s on 16 vCPUs (AMD EPYC).", "relaxations with a learned potential, and not DFT (80 atoms): 29 s on one shared H100.", "rev-vdW-DF2 relaxation of a slab, 6 runs (64 to 80 atoms): 78 to 1,855 s each on 16 vCPUs (AMD EPYC, Intel Xeon).", "rev-vdW-DF2 single point on a slab, with a search for lower electronic states, 4 runs (64 to 80 atoms): 122 to 2,246 s each on 16 vCPUs (AMD EPYC, Intel Xeon).", "r²SCAN+rVV10 single point on a slab, with a search for lower electronic states, 2 runs (64 to 80 atoms): 151 to 205 s each on 16 vCPUs (AMD EPYC).", "optB88-vdW single point on a slab, with a search for lower electronic states, 2 runs (64 to 80 atoms): 45 to 60 s each on 16 vCPUs (AMD EPYC).", "RPBE single point on a slab, with a search for lower electronic states, 2 runs (64 to 80 atoms): 29 to 65 s each on 16 vCPUs (AMD EPYC).", "rev-vdW-DF2 force constants of an adsorbate by finite differences in the DFT code, 3 runs (80 atoms): 1,170 to 2,018 s each on 16 vCPUs (AMD EPYC, Intel Xeon)."]}